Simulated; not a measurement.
{"formula": "LaMg14Al", "space_group": "P-6m2", "property": "relaxed structure and formation energy", "method": {"name": "r²SCAN", "program": "dft", "known_error": "On alloys and other crystals with few anions or none in our tests, it missed measured formation enthalpies by 0.05 eV per atom and volumes by 1.5% on average. Its competing phases and elements may have used any of our builds. Put on one zero, their energies agreed within 0.13 meV per atom in nine of ten, but about one magnetic run in fifty ended in another state."}, "notes": ["A learned potential took the relaxation's first steps, and DFT finished it. No distortion of lower symmetry was looked for, except any that an order of spins or orbitals brings, so the crystal may be unstable against one.", "The hull is built from a list of measured and predicted phases of these elements, in the same method. Most of those were relaxed by a learned potential and then loosely by DFT, which in a few left the potential's cell as it was.", "The states at the Fermi level are averaged over about 0.1 eV.", "A label such as Mg1 counts that element's sites, in the structure's order.", "The formation energy is relative to double hcp La, hcp Mg and fcc Al.", "The relaxed crystal is itself among the listed phases, one from the Materials Project."], "values": {"formation_energy_eV_per_atom": 0.033, "energy_above_hull_meV_per_atom": 112, "cohesive_energy_eV_per_atom": 1.93, "band_gap_eV": 0.0, "states_at_fermi_level_per_eV_per_atom": 0.48, "unenhanced_sommerfeld_coefficient_mJ_per_K2_per_mol_of_atoms": 1.14, "density_g_per_cm3": 2.23, "volume_Å3_per_atom": 23.58, "magnetic_order": "none", "dimensions_of_bonding": 3, "is_polar": false, "nearest_neighbours_Å": {"Mg–Al": 3.07, "Mg–Mg": 3.09, "La–Mg": 3.26}, "neighbours": {"La": "12 Mg (6 at 3.26 and 6 at 3.29 Å) [anticuboctahedron]", "Mg1": "12 Mg (3 at 3.14 and 9 at 3.27 Å) [anticuboctahedron]", "Mg2": "10 Mg at 3.09 to 3.42 Å and 2 La at 3.26 Å [anticuboctahedron]", "Mg3": "10 Mg at 3.09 to 3.34 Å and 2 Al at 3.25 Å [anticuboctahedron]", "Mg4": "1 Al at 3.07 Å, 10 Mg at 3.09 to 3.27 Å and 1 La at 3.29 Å [anticuboctahedron]", "Al": "12 Mg (6 at 3.07 and 6 at 3.25 Å) [anticuboctahedron]"}, "lowest_mixture_of_other_formulas": [{"formula": "Mg", "share_of_atoms": 0.5}, {"formula": "LaMg12", "space_group": "I4/mmm", "share_of_atoms": 0.406, "formation_energy_eV_per_atom": -0.069, "structure_is_from": "the Materials Project"}, {"formula": "LaAl2", "space_group": "Fd-3m", "share_of_atoms": 0.094, "formation_energy_eV_per_atom": -0.541, "structure_is_from": "the Materials Project"}], "energy_above_that_mixture_meV_per_atom": 112}, "structure": {"cell": {"a": 6.508, "c": 10.287}, "sites": [["La", "1a", 0, 0, 0], ["Mg", "2h", "1/3", "2/3", 0.2367], ["Mg", "3j", 0.5086, 0.4914, 0], ["Mg", "3k", 0.4957, 0.5043, 0.5], ["Mg", "6n", 0.8337, 0.1663, 0.2633], ["Al", "1b", 0, 0, 0.5]], "relaxed_in": "r²SCAN", "before_relaxation": {"source": "a calculated one from the Alexandria database", "space_group": "P-6m2", "cell": {"a": 6.558, "c": 10.258}, "sites": [["La", "1a", 0, 0, 0], ["Mg", "2h", "1/3", "2/3", 0.2375], ["Mg", "3j", 0.5082, 0.4918, 0], ["Mg", "3k", 0.4952, 0.5048, 0.5], ["Mg", "6n", 0.8337, 0.1663, 0.2628], ["Al", "1b", 0, 0, 0.5]]}}, "notes_on_the_results": {"notes": ["Another structure of this formula, one from the Materials Project in space group Amm2, lies 31 meV per atom below the crystal. That structure has a formation energy of 0.002 eV per atom and 23.6 Å³ per atom, and is listed with 16 atoms in its primitive cell. On its own mesh of k-points, that structure's gap is zero in r²SCAN.", "No lower state came from starting with parallel or opposed spins."]}, "run_times": {"relaxation_and_ground_state": ["The learned potential PET-MAD, first guess at the structure, which DFT may not use (16 atoms): 15 s on 4 vCPUs (AMD EPYC).", "r²SCAN single point, 4 runs (16 atoms): from 23 s (144 k-points, light settings) to 75 s (144 k-points, spin-polarised, light settings) on 4 vCPUs (Intel Xeon), summing to 3.3 min.", "r²SCAN single point, 3 runs (32 atoms, 72 k-points, spin-polarised, light settings): 43 to 47 s each on 16 vCPUs (Intel Xeon), summing to 2.2 min.", "r²SCAN relaxation, 2 runs (16 atoms): 26 s (144 k-points, 6 steps) and 26 s (700 k-points, 4 steps) on 16 vCPUs (Intel Xeon).", "r²SCAN single point with band energies (16 atoms, 144 k-points, bands at 74 k-points): 15 s on 16 vCPUs (Intel Xeon).", "Together these used 68 vCPU-minutes."]}}